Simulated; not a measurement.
{"formula": "Ni21Zn2B20", "space_group": "I4/mmm", "property": "electric field gradients and quadrupole couplings", "method": {"name": "r²SCAN", "program": "our DFT code", "known_error": "In our tests on 74 crystals, 83 quadrupole couplings of various elements lay typically 10% from the measured ones, and within 25% four times in five, though small ones can be far off."}, "notes": ["The gradients are for atoms at rest. Vzz is the tensor's principal value of largest size. A coupling is the size of eQVzz/h, for the isotope's tabulated quadrupole moment Q (Stone, IAEA, INDC(NDS)-0833, 2021). A site's number counts its element's sites in the structure's order."], "caution": "Some of these results are doubtful; see the notes after them.", "structure": {"cell": {"a": 7.139, "c": 14.147}, "sites": [["Ni", "2a", 0, 0, 0], ["Ni", "4d", 0, 0.5, 0.25], ["Ni", "4e", 0, 0, 0.3615], ["Ni", "8f", 0.25, 0.25, 0.25], ["Ni", "8j", 0.2403, 0.5, 0], ["Ni", "16n", 0, 0.2997, 0.1007], ["Zn", "4e", 0, 0, 0.1896], ["B", "8h", 0.2017, 0.2017, 0], ["B", "16m", 0.2065, 0.2065, 0.3942], ["B", "16n", 0, 0.3003, 0.3453]], "relaxed_in": "r²SCAN", "starting_structure": "a measured one from the Crystallography Open Database"}, "values": {"sites": {"Ni1": {"Vzz_1e21_V_per_m2": 0.19, "asymmetry": 0.0, "isotope": "61Ni", "quadrupole_coupling_size_MHz": 0.748, "highest_NQR_line_MHz": 0.374}, "Ni2": {"Vzz_1e21_V_per_m2": 1.34, "asymmetry": 0.0, "isotope": "61Ni", "quadrupole_coupling_size_MHz": 5.26, "highest_NQR_line_MHz": 2.63}, "Ni3": {"Vzz_1e21_V_per_m2": -3.18, "asymmetry": 0.0, "isotope": "61Ni", "quadrupole_coupling_size_MHz": 12.4, "highest_NQR_line_MHz": 6.22}, "Ni4": {"Vzz_1e21_V_per_m2": 4.56, "asymmetry": 0.38, "isotope": "61Ni", "quadrupole_coupling_size_MHz": 17.9, "highest_NQR_line_MHz": 9.15}, "Ni5": {"Vzz_1e21_V_per_m2": -6.76, "asymmetry": 0.2, "isotope": "61Ni", "quadrupole_coupling_size_MHz": 26.5, "highest_NQR_line_MHz": 13.3}, "Ni6": {"Vzz_1e21_V_per_m2": -2.91, "asymmetry": 0.74, "isotope": "61Ni", "quadrupole_coupling_size_MHz": 11.4, "highest_NQR_line_MHz": 6.19}, "Zn": {"Vzz_1e21_V_per_m2": -1.28, "asymmetry": 0.0, "isotope": "67Zn", "quadrupole_coupling_size_MHz": 3.78, "highest_NQR_line_MHz": 1.13}, "B1": {"Vzz_1e21_V_per_m2": 0.58, "asymmetry": 0.26, "Vzz_axis": "at right angles to c", "isotope": "11B", "quadrupole_coupling_size_MHz": 0.567, "highest_NQR_line_MHz": 0.287}, "B2": {"Vzz_1e21_V_per_m2": 0.5, "asymmetry": 0.21, "Vzz_axis": "at 84° to its shortest bond (to B)", "isotope": "11B", "quadrupole_coupling_size_MHz": 0.486, "highest_NQR_line_MHz": 0.245}, "B3": {"Vzz_1e21_V_per_m2": 0.89, "asymmetry": 0.02, "Vzz_axis": "at 87° to its shortest bond (to B)", "isotope": "11B", "quadrupole_coupling_size_MHz": 0.874, "highest_NQR_line_MHz": 0.437}}}, "ground_state": {"method": "r²SCAN", "program": "our DFT code", "energy_above_hull_meV_per_atom": 0, "magnetic_order": "none"}, "notes_on_the_results": {"notes": ["By Löwdin's projections, B1's p orbital along the axis of Vzz holds 0.93 electrons, and the two across it 0.96 each on average; B2's p orbital along the axis of Vzz holds 0.96 electrons, and the two across it 0.94 each on average; B3's p orbital along the axis of Vzz holds 0.91 electrons, and the two across it 0.95 each on average. These counts move charge from anions to cations, so they compare only between sites with like neighbours, and to about 0.03 electron. In our tests an imbalance of under 0.2 electron followed the gradient poorly.", "The gradient at Ni1, Ni2, Ni3, Ni4, Ni5 and Ni6 is less sure than the known error says. In our repeats of gradients over 0.3 × 10²¹ V/m² that passed our other checks, our DFT code's and VASP's sizes differed by over a quarter at 17 of 48 sites of Ni and 12 of 44 of Ir, against 4% of all others.", "At Ni1, Ni2, Ni3, Ni4, Ni5, Ni6 and Zn, a coarser mesh of k-points may change the gradient by up to a quarter, or by 0.04 × 10²¹ V/m² where it is small."]}, "run_times": {"this_property": ["Our DFT code, r²SCAN single point with electric field gradients, 2 runs (43 atoms): 24 s (147 k-points) and 41 s (288 k-points) on 16 vCPUs (AMD EPYC).", "Our DFT code, r²SCAN single point (43 atoms, 245 k-points): 37 s on 16 vCPUs (AMD EPYC).", "Together these used 27 vCPU-minutes."]}}